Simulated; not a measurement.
{"formula": "Ca", "space_group": "Fm-3m", "property": "a calculation that gave no result", "of": "relaxed structure and ground state", "method": {"name": "SCAN", "program": "VASP 6.6.1", "in_general": "The crystal is relaxed with density functional theory in VASP, a plane-wave PAW code, using SCAN, a meta-GGA functional, with spin. DFT starts from a learned potential's guess (PET-MAD or PET-OMat) where that lies near the starting structure, and from the starting structure too where the guess goes far. A few collinear magnetic orders are tried wherever a moment survives, and the relaxation keeps the starting symmetry unless such an order lowers it. All this is at 0 K, for perfectly ordered crystals, without zero-point energy, spin–orbit coupling, a Hubbard U or long-range dispersion forces. VASP gives the energies, forces and stresses, and our own optimiser moves the atoms and the cell, with the stress corrected for the finite cutoff."}, "notes": ["Its times may leave out other runs that it had begun."], "structure": {"relaxed_in": null, "starting_structure": "a measured one from the Crystallography Open Database", "before_relaxation": {"space_group": "Fm-3m", "cell": {"a": 5.588}, "sites": [["Ca", "4a", 0, 0, 0]]}}, "notes_on_the_results": {"notes": ["The electrons did not reach self-consistency."]}, "run_times": {"this_calculation": ["VASP, SCAN single point, with its SCF unconverged, 2 runs (1 atom, 5×5×5 k-mesh, spin-polarised, light settings): 5.2 min each on 4 vCPUs (AMD EPYC).", "VASP, check of an input that wasn't run, unfinished: 2 s on 4 vCPUs (AMD EPYC).", "Together these used 42 vCPU-minutes."]}}